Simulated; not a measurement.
{"formula": "Rb2ZrAt6", "space_group": "Fm-3m", "property": "refractive index and optical absorption", "method": {"name": "r²SCAN with spin–orbit coupling, by independent particles, with the shift that would give HSE06's gap without the coupling, and without excitons, local fields or phonons", "program": "dft", "known_error": "In our tests it missed 15 measured gaps of compounds of Tl, Pb or Bi by 0.4 eV on average, mostly too low, and eight refractive indices were 4% too high."}, "notes": ["Each transition is smeared by 0.1 eV, which limits how well an onset is placed.", "The remaining notes are on the crystal's structure and ground state.", "Nearly all the compounds of At from which the hull is built are copies of like elements' compounds, so a missing competing phase is likelier than usual.", "Spin–orbit coupling, left out unless a result names it, is strong in At. In our r²SCAN tests it raised four astatides' formation energies by 0.2 eV per At atom, lowered KAtF₄'s by as much, and narrowed the astatides' gaps by up to 0.9 eV.", "The gap in r²SCAN+rVV10 is typically 20 to 30% too narrow, by our tests.", "With spin–orbit coupling a gap in r²SCAN+rVV10 is usually too narrow, so it needn't be nearer the real one than the gap without."], "caution": "Some of these results are doubtful; see the notes after them.", "values": {"refractive_index_at_long_wavelengths": 2.45, "electronic_permittivity": 5.98, "refractive_index_at_589_nm": 2.73, "abbe_number": null, "onset_of_direct_absorption_at_1_per_μm_eV": 1.58, "onset_above_band_gap_eV": 0.0, "onset_of_direct_absorption_at_10_per_μm_eV": 1.8, "direct_absorption_at_589_nm_per_μm": 24, "efficiency_of_an_ideal_solar_cell_0.5_μm_thick_by_direct_absorption_percent": 30.3}, "structure": {"cell": {"a": 11.788}, "sites": [["Rb", "8c", 0.25, 0.25, 0.25], ["Zr", "4a", 0, 0, 0], ["At", "24e", 0.2508, 0, 0]], "relaxed_in": "r²SCAN+rVV10", "starting_structure": "a guess, made by putting other elements into another crystal's structure, with its cell estimated from like compounds, by learned potentials and a fit to DFT's volumes"}, "ground_state": {"method": "r²SCAN+rVV10", "program": "dft", "energy_above_hull_meV_per_atom": 0, "magnetic_order": "none"}, "notes_on_the_results": {"notes": ["Every transition is moved up by 0.51 eV, which without the coupling would make the least direct gap 2.10 eV, as in HSE06. The coupling narrows r²SCAN's least direct gap by 0.52 eV, to 1.07 eV, which the shift makes 1.58 eV. It narrows r²SCAN's band gap by 0.50 eV, and the same change turns the 2.09 eV in HSE06 into 1.58 eV.", "The absorption at 589 nm is rough: near that height above the edge, a sum on this k-mesh without the coupling is up to 20% off the converged absorption. The absorption that is given below without the coupling is the converged one.", "Up to 9 eV, the mean ε₂, smoothed by 0.1 eV, has 5 peaks, of which the lowest in energy and the most prominent are 6.1 at 2.1 eV, 3.5 at 3.7 eV, 4.1 at 4.3 eV and 5.1 at 6.4 eV.", "Light of 589 nm lies above the direct gap, so the index there is the real part of a complex one, which we haven't tested and which can change fast with the wavelength. The index doesn't rise from 656 nm to 486, where it is 3.19 and 2.25, so it has no Abbe number.", "Sunlight (AM1.5G) offers 26.2 mA/cm² above the band gap of 1.58 eV, of which a film 500 nm thick on a mirror, with no reflection at its front, absorbs 25.7. With only the radiative loss of a perfect absorber with that gap, a film's efficiency would be 30.3%.", "Without the coupling, by the same functional and shift, absorption would reach 1 per μm at 2.21 eV, which is 0.12 eV above its band gap of 2.09 eV; at 589 nm the absorption would be 0.08 per μm and the index 2.79; a film's efficiency would be 18.0%."]}, "run_times": {"this_property": ["r²SCAN single point, 2 runs (9 atoms): 12 s (3×3×3 k-mesh) and 22 s (5×5×5 k-mesh) on 4 vCPUs (Intel Xeon).", "r²SCAN single point with band energies, 2 runs (9 atoms, 3×3×3 k-mesh): 21 s (bands at 10 k-points) and 26 s (bands at 22 k-points) on 4 vCPUs (Intel Xeon).", "HSE06 single point with band energies (9 atoms, 3×3×3 k-mesh, bands at 3 k-points): 38 s on 16 vCPUs (Intel Xeon).", "r²SCAN+SOC single point with band energies (9 atoms, 3×3×3 k-mesh, with a search for the band edges over many further k-points): 3.7 min on 16 vCPUs (Intel Xeon).", "r²SCAN+SOC single point with independent-particle optics (9 atoms, 4×4×4 k-mesh, 20×20×20 k-mesh for the optics, 146 empty bands): 31 min on 32 vCPUs (AMD EPYC).", "r²SCAN single point with independent-particle optics (9 atoms, 4×4×4 k-mesh, 20×20×20 k-mesh for the optics, 73 empty bands): 5.0 min on 16 vCPUs (Intel Xeon).", "r²SCAN single point with independent-particle optics (9 atoms, 4×4×4 k-mesh, 73 empty bands, k·p interpolation between the k-points): 5.1 min on 4 vCPUs (Intel Xeon).", "Together these used 19 vCPU-hours."]}}